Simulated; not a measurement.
{"formula": "RbCoF4", "space_group": "P-1", "property": "altermagnetism and spin splitting", "method": {"name": "r²SCAN+U (U = 2.3 eV on Co)", "program": "dft", "known_error": "Its classing of a given order agreed with a second analysis for all 137 antiferromagnets in our tests, so it is as sure as the calculated order and structure."}, "notes": ["These values belong to the calculated collinear order, which may well not be the real one, and another order would have others.", "The remaining notes are on the crystal's structure and ground state.", "In our tests on five chlorides and bromides, the gap in r²SCAN with a U was up to 1.5 eV too narrow. We have tested no fluoride, whose gap may be several eV too narrow.", "r²SCAN+U can choose the wrong magnetic order, or give one to a crystal that really has none."], "structure": {"cell": {"a": 4.96, "b": 6.375, "c": 7.119, "alpha": 67.41, "beta": 68.62, "gamma": 87.91}, "sites": [["Rb", "2i", 0.2237, 0.325, 0.3464], ["Co", "2i", 0.317, 0.1082, 0.8674], ["F", "2i", 0.0084, 0.0441, 0.153], ["F", "2i", 0.2249, 0.4011, 0.7366], ["F", "2i", 0.4277, 0.7947, 0.0219], ["F", "2i", 0.4114, 0.8824, 0.3865]], "relaxed_in": "r²SCAN+U (U = 2.3 eV on Co)", "starting_structure": "a calculated one from the Alexandria database"}, "values": {"is_altermagnet": false, "largest_spin_moment_within_a_sphere_μB": 3.05}, "ground_state": {"method": "r²SCAN+U", "program": "dft", "energy_above_hull_meV_per_atom": 42, "magnetic_order": "antiferromagnetic"}, "notes_on_the_results": {"notes": ["In the calculated order, spins are parallel out to 3.01 Å, and opposed in all of the Co–Co pairs at 3.06 Å. The real crystal's pattern can be another.", "It isn't an altermagnet, since a translation takes one spin's atoms to the other's, which makes the two spins' bands the same at every k-point. None of the orders that were searched is one.", "The remaining notes are on the crystal's structure and ground state.", "The crystal lies 42 meV per atom above another structure of this formula, one built by analogy with a form of RbMnF₄, in space group Pbcm."]}}